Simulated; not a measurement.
{"formula": "Rb2TlRhF6", "space_group": "Fm-3m", "property": "orbital make-up of the electronic states", "method": {"name": "r²SCAN, with Löwdin's projections of the states", "program": "our DFT code", "known_error": "In our tests on 61 crystals, our DFT code and VASP agreed within 0.05 eV on a centre and 1 point on a share nine times in ten, but another choice of orbitals often changes a share by 10 to 60% of itself, and typically moves a centre by 0.1 eV, or by 0.3 for an early metal's d and 0.7 for a metal's p."}, "notes": ["Our DFT code projects the states on free atoms' orbitals, made orthogonal by Löwdin's method, and our own script averages over energy, so counts and shares are approximate.", "A shell's centre is the mean energy of the middle 80% of its filled states, over all its element's atoms, and its marks are the means around their 10% and 90% points. Its count includes its share of the bonds, so a formally empty shell has one too.", "What a shell has below the lowest energy that is counted, as in the 2s bands of N, O and F, is left out, so its count can be short.", "Energies are from the valence-band top, and states are counted down to −12 eV, or −17 for Rb 4p and Tl 6s. A shell may have gaps between its marks, so its centre is a mean and needn't be a level. Weight in a distant band can pull a mark far out, and the centre too.", "The shares of the highest filled and the lowest empty state are means over any states that are degenerate with them. Those within 0.3 eV can differ, since a flatter band nearby can outweigh that state.", "The rest of the states lies in shells that aren't named, such as most elements' outer s, or in no orbital, as between the atoms. Most metals' empty p shells aren't projected on, so their neighbours' counts and shares take in part of that weight.", "These states are calculated without spin–orbit coupling, which would split Rb 4p and Tl 6p.", "The remaining notes are on the crystal's structure and ground state.", "In our tests on compounds of Rh, Ir, Pd, Pt or Au with oxygen or a halogen, the gap in r²SCAN was typically 30 to 50% narrower than HSE06's, which may itself be too wide.", "With spin–orbit coupling a gap in r²SCAN is usually too narrow, so it needn't be nearer the real one than the gap without."], "caution": "The crystal's structure or ground state is in some doubt; see the notes after the results.", "values": {"filled_shells": {"Rb 4p": {"electrons_per_atom": 6.0, "centre_eV": -10.19, "lower_mark_eV": -10.3, "upper_mark_eV": -10.0}, "Tl 6s": {"electrons_per_atom": 1.8, "centre_eV": -2.87, "lower_mark_eV": -6.7, "upper_mark_eV": -1.2}, "Tl 6p": {"electrons_per_atom": 0.4, "centre_eV": -5.2, "lower_mark_eV": -8.9, "upper_mark_eV": -2.8}, "Rh 4d": {"electrons_per_atom": 7.1, "centre_eV": -1.65, "lower_mark_eV": -5.7, "upper_mark_eV": 0.0}, "F 2p": {"electrons_per_atom": 5.6, "centre_eV": -4.16, "lower_mark_eV": -5.8, "upper_mark_eV": -2.7}}, "shares_within_0.3_eV_of_the_valence_band_top_percent": {"Rh 4d": 75, "F 2p": 23, "the rest": 1}, "shares_within_0.3_eV_of_the_conduction_band_bottom_percent": {"Rh 4d": 63, "F 2p": 22, "Tl 6p": 9, "the rest": 6}, "shares_of_the_highest_filled_state_percent": {"Rh 4d": 75, "F 2p": 24, "the rest": 1}, "shares_of_the_lowest_empty_state_percent": {"Rh 4d": 63, "F 2p": 19, "Tl 6p": 11, "the rest": 6}}, "structure": {"cell": {"a": 9.095}, "sites": [["Rb", "8c", 0.25, 0.25, 0.25], ["Tl", "4a", 0, 0, 0], ["Rh", "4b", 0.5, 0.5, 0.5], ["F", "24e", 0.2817, 0, 0]], "relaxed_in": "r²SCAN", "starting_structure": "a calculated one from the Materials Project"}, "ground_state": {"method": "r²SCAN", "program": "our DFT code", "energy_above_hull_meV_per_atom": 11, "magnetic_order": "none"}, "notes_on_the_results": {"notes": ["The highest energy at which Rb 4p holds most of the states is −10.09 eV, with no empty range between that and the next filled states.", "The remaining notes are on the crystal's structure and ground state.", "The crystal lies 11 meV per atom above another structure of this formula, one from OQMD in space group C2/m."]}, "run_times": {"this_property": ["Our DFT code, r²SCAN single point with density of states (10 atoms, 5×5×5 k-mesh, 11×11×11 k-mesh for the density of states): 10 s on 16 vCPUs (Intel Xeon)."]}}